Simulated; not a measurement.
{"material": "amorphous Y₅₄Si₂₇Ti₁₂Hf₇ oxide", "nominal_atomic_percent": {"Hf": 2.56, "O": 63.37, "Si": 9.89, "Ti": 4.4, "Y": 19.78}, "how_its_cells_were_made": "The learned potential PET-MAD-S 1.6 cooled 6 melts of about 101 atoms (starting temperature 3700 to 4400 K) at 81 to 96 K/ps, with its pressure corrected to DFT's, to 45% of their starting temperature, and then to 300 K in a few ps. VASP, in r²SCAN+rVV10 without spin, then relaxed each glass's atoms and volume at 0 K. Springs kept the hot anions from pairing. So fast a quench leaves more disorder than a real glass has, and the composition may really crystallise or unmix.", "cell": "Number 3 of 6. One cell's values scatter about the glass's.", "atoms_in_the_cell": {"Hf": 3, "O": 64, "Si": 10, "Ti": 4, "Y": 20}, "structure": {"method": "A learned potential's quench, last relaxed in r²SCAN+rVV10 by our DFT code.", "cubic_cell_side_angstrom": 10.829, "positions_angstrom": {"Hf": [[1.14, 6.25, 3.19], [4.68, 9.47, 10.17], [0.06, 8.15, 0.26]], "O": [[4.02, 3.35, 10.17], [1.52, 4.25, 4.16], [4.74, 7.36, 3.46], [10.09, 2.85, 0.32], [9.43, 6.81, 0.94], [7.23, 4.59, 6.7], [2.48, 6.76, 4.78], [3.27, 0.39, 10.04], [3.72, 4.11, 7.58], [5.58, 2.62, 2.23], [0.72, 8.86, 6.65], [8.96, 4.09, 2.39], [8.19, 0.11, 9.74], [9.86, 2.55, 8.4], [5.25, 1.96, 7.63], [10.09, 4.8, 9.69], [3.16, 8.42, 8.85], [7.74, 4.95, 0.26], [5.57, 10.74, 0.74], [7.29, 8.76, 1.68], [3.26, 0.2, 6.7], [1.77, 10.07, 4.7], [9.71, 0.89, 2.67], [4.26, 8.47, 1.22], [10.61, 0.54, 6.2], [5.55, 1.33, 4.84], [2.95, 6.17, 1.96], [3.77, 0.33, 2.87], [9.82, 9.52, 1.3], [9.68, 2.75, 4.93], [0.53, 4.95, 1.66], [8.2, 7.03, 6.0], [5.81, 7.97, 9.56], [1.67, 6.61, 7.71], [4.5, 4.97, 4.69], [3.49, 2.53, 4.86], [0.73, 7.99, 2.36], [6.49, 8.82, 6.84], [0.88, 0.56, 9.16], [1.53, 9.58, 0.32], [3.48, 5.8, 9.54], [7.04, 2.56, 9.76], [4.37, 9.74, 4.91], [1.52, 1.17, 0.98], [1.43, 6.79, 10.36], [10.23, 8.62, 9.28], [7.59, 6.19, 3.38], [2.89, 3.28, 2.16], [9.07, 9.22, 6.79], [1.45, 3.32, 9.56], [10.46, 4.7, 6.64], [10.18, 9.64, 4.3], [7.74, 0.9, 7.1], [8.19, 6.58, 8.78], [10.29, 6.34, 4.18], [4.49, 7.09, 6.24], [5.84, 5.04, 8.94], [5.48, 6.12, 1.19], [1.53, 1.62, 3.69], [1.46, 2.76, 6.72], [7.57, 9.32, 4.52], [7.03, 3.25, 4.19], [5.58, 10.57, 8.8], [7.12, 0.68, 3.03]], "Si": [[1.68, 0.22, 10.5], [7.83, 8.62, 5.97], [4.37, 4.48, 9.05], [2.42, 6.99, 9.1], [6.27, 1.96, 3.52], [4.32, 7.0, 1.87], [4.14, 6.52, 4.76], [2.47, 2.99, 3.7], [10.69, 3.25, 9.67], [0.34, 9.97, 5.54]], "Ti": [[6.88, 1.12, 8.78], [9.51, 4.9, 0.79], [3.27, 0.5, 4.62], [10.53, 2.84, 6.57]], "Y": [[10.01, 7.21, 7.62], [2.89, 8.73, 6.46], [4.05, 1.61, 1.02], [5.56, 10.78, 6.56], [1.97, 4.88, 6.33], [8.79, 0.63, 4.68], [7.96, 4.29, 8.82], [2.98, 1.85, 8.17], [5.52, 9.61, 2.87], [10.69, 2.74, 2.54], [8.1, 10.83, 1.08], [9.77, 10.67, 8.31], [6.72, 4.61, 2.23], [5.48, 3.42, 6.01], [0.77, 10.35, 2.49], [2.32, 4.66, 0.41], [8.64, 4.96, 4.9], [7.27, 7.14, 0.04], [6.33, 6.79, 7.61], [8.97, 7.91, 3.05]]}}, "density": {"method": "The volume that VASP's r²SCAN+rVV10 gave after the learned potential's quench.", "known_error": "It was 4% from the measured density (root mean square) in 45 oxide glasses and dense films.", "g_per_cm3": 4.98}, "thermal_conductivity": {"method": "Calculated by the harmonic theory of Allen and Feldman, in r²SCAN+rVV10 without spin, by our plane-wave PAW DFT code. That relaxed the cell's atoms again at its volume, to 0.003 eV/Å, and found its force constants by perturbation theory, at 500 eV and Γ. They were interpolated to 4×4×4 wavevectors, with the long-ranged forces of the Born charges. A mode's diffusivity sums its couplings to the others by the heat flux, and we gave that sum's delta function a Gaussian's standard deviation of 1.1 meV, which is four spacings of the lower half of the modes. The modes have Bose–Einstein statistics, and the structure is frozen at every temperature. Anharmonicity, the long free paths of sound waves, any electrons' heat and a film's interfaces are left out.", "known_error": "It usually reads low, and it failed its check on films. For about 55 bulk oxide glasses at room temperature, it gave a median 0.8 of the measured value, and 0.65 to 1.1 for eight in ten. About a quarter of those were measured as diffusivities, which we multiplied by our own heat capacities. For 19 oxide and nitride films the median was 0.8 too, but that range was 0.5 to 1.6, and it predicted the changes between one laboratory's films no better than assuming none. In–Zn and In–Ga–Zn oxides read 0.45 to 0.75, and no oxide of Hf or Zr could be checked. Other temperatures are nearly unchecked, and the cold values can be much lower still, as Si₃N₄'s was at 100 K.", "at_300_k_w_per_m_k": 0.842, "along_x_y_and_z_at_300_k_w_per_m_k": [0.834, 0.838, 0.854], "by_temperature_w_per_m_k": {"100 K": 0.432, "150 K": 0.596, "200 K": 0.709, "250 K": 0.787, "300 K": 0.842, "400 K": 0.91, "500 K": 0.949, "600 K": 0.973}}, "dielectric_response": {"method": "Perturbation theory in r²SCAN+rVV10 by our DFT code, on a shifted 2×2×2 mesh, with the ions' part from the harmonic modes at Γ. One soft mode can dominate that part in a cell.", "known_error": "These weren't themselves checked against measurements. In 356 oxide cells both constants were a median 2% above those of a method in VASP, whose static constant erred by about 25% against measured oxides. That one was 1.6 to 1.8 times too high for five of nine films with much La or Zr, and only 0.4 to 0.6 of the four highest measured constants, those of Nb₂O₅, SrTa₂O₆, LaLuO₃ and a bismuth borate.", "electronic_dielectric_constant": 3.73, "static_dielectric_constant": 20.8, "mean_born_charges_e": {"Hf": 4.97, "O": -2.2, "Si": 3.25, "Ti": 4.28, "Y": 3.81}}, "run_times": ["r²SCAN+rVV10 relaxation, perturbation theory with a field and Allen–Feldman sums in our DFT code (101 atoms): 624 s on 16 vCPUs (AMD EPYC)."]}